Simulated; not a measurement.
{"formula": "CaFeF4", "space_group": "C2/c", "property": "relaxed structure and formation energy", "method": {"name": "r²SCAN+U (U = 2.5 eV on Fe)", "program": "dft", "known_error": "On oxides and halides with a U in our tests, it missed measured formation enthalpies by 0.03 eV per atom and volumes by 1% on average. Its competing phases and elements may have used any of our builds. Put on one zero, their energies agreed within 0.13 meV per atom in nine of ten, but about one magnetic run in fifty ended in another state."}, "notes": ["A learned potential took the relaxation's first steps, and DFT finished it. No distortion of lower symmetry was looked for, except any that an order of spins or orbitals brings, so the crystal may be unstable against one.", "The hull is built from a list of measured and predicted phases of these elements, in the same method. Most of those were relaxed by a learned potential and then loosely by DFT, which in a few left the potential's cell as it was.", "The energies of the metals with a U, and of O₂, F₂ and Cl₂, each have a shift that is fitted to measured formation enthalpies.", "In our tests on fluorides of Cr and Co, the method favoured the metal's higher valence by about 0.2 eV per metal atom, which bears on the energy above the hull.", "A label such as F1 counts that element's sites, in the structure's order.", "The formation energy is relative to fcc Ca, Fe's fitted energy and F₂'s fitted energy.", "In our tests on five chlorides and bromides, the gap in r²SCAN with a U was up to 1.5 eV too narrow. We have tested no fluoride, whose gap may be several eV too narrow.", "r²SCAN+U can choose the wrong magnetic order, or give one to a crystal that really has none."], "caution": "Some of these results are doubtful; see the notes after them.", "structure": {"cell": {"a": 7.111, "b": 10.948, "c": 5.28, "beta": 131.45}, "sites": [["Ca", "4e", 0, 0.1332, 0.25], ["Fe", "4e", 0, 0.5966, 0.25], ["F", "8f", 0.1552, 0.2866, 0.6422], ["F", "8f", 0.2468, 0.4721, 0.2341]], "relaxed_in": "r²SCAN+U (U = 2.5 eV on Fe)", "before_relaxation": {"source": "a calculated one from the Alexandria database", "space_group": "C2/c", "cell": {"a": 7.208, "b": 11.121, "c": 5.338, "beta": 131.29}, "sites": [["Ca", "4e", 0, 0.1349, 0.25], ["Fe", "4e", 0, 0.5953, 0.25], ["F", "8f", 0.156, 0.2876, 0.6436], ["F", "8f", 0.246, 0.4717, 0.237]]}}, "values": {"formation_energy_eV_per_atom": -3.374, "energy_above_hull_meV_per_atom": 24, "band_gap_eV": 3.2, "gap_is_direct": false, "least_direct_gap_eV": 3.23, "density_g_per_cm3": 3.71, "volume_Å3_per_atom": 12.84, "magnetic_order": "ferromagnetic", "kind_of_order_is_decided_in_this_method": false, "net_moment_μB_per_formula_unit": 4.0, "dimensions_of_bonding": 3, "is_polar": false, "nearest_neighbours_Å": {"Fe–F": 2.0, "Ca–F": 2.29}, "neighbours": {"Ca": "8 F at 2.29 to 2.48 Å", "Fe": "6 F (2 at 2.00, 2 at 2.06 and 2 at 2.27 Å)", "F1": "1 Fe at 2.00 Å and 2 Ca at 2.29 and 2.30 Å", "F2": "2 Fe at 2.06 and 2.27 Å and 2 Ca at 2.34 and 2.48 Å"}, "shortest_distances_of_other_pairs_Å": {"Fe–Fe": 3.38, "Ca–Fe": 3.58, "Ca–Ca": 3.7}, "lowest_mixture_of_other_formulas": [{"formula": "CaF2", "space_group": "Fm-3m", "share_of_atoms": 0.5, "formation_energy_eV_per_atom": -4.259, "structure_is_from": "the Materials Project"}, {"formula": "FeF2", "space_group": "P4_2/mnm", "share_of_atoms": 0.5, "formation_energy_eV_per_atom": -2.537, "structure_is_from": "the Materials Project"}], "energy_above_that_mixture_meV_per_atom": 24}, "notes_on_the_results": {"notes": ["Another state ties with parallel spins, which are shown by convention.", "The lowest orders that were compared lie within 1 meV per magnetic atom of each other, so in this method the crystal would order only below about 10 K, if at all, unless other pairs of spins couple more strongly.", "Through its 8 F, Ca shares edges with 4 Ca and 4 Fe, and corners with 4 Fe. Through its 6 F, Fe shares edges with 4 Ca and 2 Fe, and corners with 4 Ca.", "Another structure of this formula, one from the Materials Project in space group I4/mcm, lies 22 meV per atom above the crystal.", "The magnetic order is undecided, since the lowest states are too close to rank with confidence.", "Occupations of the d shells' natural orbitals, out of 1 for each spin, with U = 2.5 eV on Fe: Fe, majority 1.00 × 5 and minority 1.00, 0.07 × 2, 0.03 × 2.", "The electrons with a U may settle in several states, and this is the lowest that a search found in this cell.", "The band gap is indirect, from a point near k = (0.39, 0.98, −0.08) to Γ. Both edges of the gap belong to the minority spin. The least direct gap within one spin lies at Γ. Here k is in the reciprocal axes of the conventional cell."]}, "run_times": {"relaxation_and_ground_state": ["The learned potential PET-OMat, first guess at the structure, which DFT may not use (12 atoms): 11 s on 4 vCPUs (Intel Xeon).", "r²SCAN+U single point, 12 runs (12 atoms): from 6 s (75 k-points, light settings) to 19 s (75 k-points, spin-polarised, light settings) on 4 vCPUs (AMD EPYC), summing to 2.7 min.", "r²SCAN+U single point, 11 runs (spin-polarised): from 9 s (24 atoms, 40 k-points, light settings) to 25 s (24 atoms, 140 k-points) on 16 vCPUs (AMD EPYC), summing to 2.4 min.", "r²SCAN+U search for the lowest filling of the orbitals, 2 runs (12 atoms, 16 k-points, spin-polarised, light settings): 11 to 31 s each on 4 vCPUs (AMD EPYC).", "r²SCAN+U relaxation (12 atoms, 60 k-points, spin-polarised, 6 steps): 14 s on 16 vCPUs (AMD EPYC).", "r²SCAN+U single point with band energies, 2 runs (12 atoms, 280 k-points, spin-polarised): 14 s (bands at 20 k-points) and 19 s (bands at 131 k-points) on 16 vCPUs (AMD EPYC).", "Together these used 65 vCPU-minutes."]}}